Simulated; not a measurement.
{"material": "CrP2", "space_group": "C2/m (12)", "method": "Plane-wave PAW DFT in our DFT code, on a perfect, fully ordered crystal, which may really be disordered, or stable only at another pressure or temperature. The main method, r²SCAN, relaxed it at 0 K within its space group, and searched its primitive cell for a lower electronic or magnetic state. Its Fermi surface is in r²SCAN, PBEsol, LAK (the meta-GGA of Lebeda, Aschebrock and Kümmel) and HSE06, all from that structure and any moments, with no further search. Spin–orbit coupling is left out unless it's named. The interpolated bands were cut into sheets at a row of energies, for a thermal mean at 295 K, and Chambers's formula was summed over the electrons' semiclassical orbits on them, without magnetic breakdown. Except in any section on phonons, the scattering isn't calculated. Every state is assumed to have either the same mean free path λ or the same relaxation time, whose size then cancels from the weak-field Hall coefficient.", "definitions": "The Hall tensor R is that of E = (R B) × J, and is negative for electrons. Its mean is a third of its trace. The Hall density is 1/|eR|, from that mean, and counts the carriers only for a single round pocket. ρλ is the resistivity times an equal path, and its mean is that of the mean conductivity. The Hall mobility is the size of the mean R over the mean resistivity, so in an anisotropic metal it mixes directions. It's left out where the anisotropy is extreme, or puts it above the mobility for every choice of axes. The ballistic conductance is per area of the named plane. x lies along a, y in the plane of a and b, and z at right angles to both.", "tests": "Our tests, as shares of a Hall tensor's largest component (or of 0.5e-10 m³/C, if that is more), for assumed scattering: in the main method, finer meshes and sheets moved about 4,000 metals' tensors at 0 K by a median 0.3%, about one in 100 by over 10%, and the worst by 56%. Our own sum over the triangles stands in for the orbits where the usual sheets failed, where ρλ differs over tenfold between directions, or where the tensors at 0 and 295 K lie very far apart. In PBEsol, VASP with BoltzTraP2 repeated 131 cells of up to 8 atoms within a median 2.5% for equal paths and 5% for equal times, though a tenth were over about 20% off, and the worst 73%. The finer settings moved the mean transverse magnetoresistance at 100 T nm by a median 0.3% of itself and up to 20%, where it's over 0.001%. HSE06's k-mesh is twice as coarse as the others', and neither it nor the phonons' meshes were tested.", "lab_check": "Our Hall coefficients missed their lab check, which was fixed beforehand for equal paths. In 15 nonmagnetic compounds at room temperature, two of them silicides and none an aluminide, the main method's differed from the measured ones by a median 59%, with one sign wrong, and 5 of 14 elements' signs were wrong too. For equal times the compounds' differed by 57%, with no sign wrong. With the phonons' own scattering they differed by 39%, with no sign wrong, in the 14 that gave a value. Most of the measurements are of films or were read off figures, and three doubtful ones were left out. Other studies of three of our worst misses, which we looked for only afterwards, differ from those used by up to tenfold and lie nearer to ours, so these figures may overstate our errors up to twofold.", "series": ["Crystals in C2/m with 2+2 P and 2 X in the primitive cell: Hall coefficients"], "doubts": ["Some of these results are doubtful; see the notes after them."], "with_the_phonons'_scattering": {"method": "The linearised Boltzmann equation was solved at 295 K, at each functional's own 0 K lattice and without spin–orbit coupling, with harmonic phonons and their couplings from density-functional perturbation theory. It leaves out thermal expansion, anharmonicity, defects and all other scattering. The mean free path is ρλ over the resistivity, averaged over three axes.", "by_method": {"r²SCAN": {"Hall_coefficient_1e-10_m3_C": {"xx": -0.135, "xz": 5.98, "yy": -8.63, "zx": 12.7, "zz": -3.23, "mean": -4.0}, "resistivity_uohm_cm": {"xx": 69.5, "xz": 15.6, "yy": 104.0, "zx": 15.6, "zz": 29.3, "mean": 46.4}, "mean_free_path_nm": 7.55, "Hall_mobility_cm2_V_s": 8.6, "cell_lengths_A": [8.13, 3.009, 7.054]}}, "the_resistivity's_lab_check": "This method missed its lab check. At room temperature the main method differed from the measured phonon-limited resistivities of 10 compounds by a factor of 1.6 on average (7 too low). Studies of one compound can differ by 70%. It differed from 16 less certain values, most of which include defects' resistance, by a factor of 1.9 on average (15 too low)."}, "Hall_coefficient_at_295_K_for_assumed_scattering_1e-10_m3_C": {"r²SCAN": {"equal_mean_free_paths": {"xx": 5.42, "xz": 8.18, "yy": -3.81, "zx": 14.0, "zz": -2.02, "mean": -0.138}, "equal_relaxation_times": {"xx": -2.44, "xz": 5.47, "yy": -11.3, "zx": 12.6, "zz": -5.09, "mean": -6.29}}, "PBEsol": {"equal_mean_free_paths": {"xx": 4.65, "xz": 7.11, "yy": -3.28, "zx": 12.1, "zz": -1.44, "mean": -0.022}, "equal_relaxation_times": {"xx": 0.066, "xz": 4.59, "yy": -9.4, "zx": 11.2, "zz": -0.817, "mean": -3.38}}, "LAK": {"equal_mean_free_paths": {"xx": 5.44, "xz": 8.67, "yy": -4.39, "zx": 15.1, "zz": -2.31, "mean": -0.42}, "equal_relaxation_times": {"xx": -4.55, "xz": 5.9, "yy": -12.9, "zx": 13.4, "zz": -8.02, "mean": -8.48}}, "HSE06": {"equal_mean_free_paths": {"xx": 8.73, "xz": 15.9, "yy": -2.44, "zx": 32.8, "zz": -1.75, "mean": 1.51}, "equal_relaxation_times": {"xx": -21.5, "xz": 10.8, "yy": -26.2, "zx": 24.8, "zz": -28.8, "mean": -25.5}}}, "its_mean_for_equal_paths": {"sign": "The methods disagree on its sign.", "range_across_methods_1e-10_m3_C": 1.93, "as_percent_of_their_mean_size": 370.0, "equal_times_give_the_opposite_sign_in": ["HSE06"]}, "by_band_in_r²SCAN_for_equal_paths": {"about": "The bands near the Fermi level, upwards in energy, but for those with next to no part. Two that a screw axis sticks together on a face of the zone count as one.", "bands": [{"percent_of_the_conductivity": 58.0, "part_of_the_mean_Hall_coefficient_1e-10_m3_C": 8.51}, {"percent_of_the_conductivity": 42.0, "part_of_the_mean_Hall_coefficient_1e-10_m3_C": -8.65}]}, "magnetoresistance": {"about": "The rise of the resistivity in a field, in % and to no finer than 0.001, for equal paths. It depends only on the field times the path. A mean is over fields and currents along x, y and z. These values have no lab check.", "transverse_mean": {"r²SCAN": {"100 T nm": 0.33, "1000 T nm": 22.0}, "PBEsol": {"100 T nm": 0.39, "1000 T nm": 24.0}, "LAK": {"100 T nm": 0.32, "1000 T nm": 22.0}, "HSE06": {"100 T nm": 0.47, "1000 T nm": 32.0}}, "longitudinal_mean": {"r²SCAN": {"100 T nm": 0.12, "1000 T nm": 5.4}, "PBEsol": {"100 T nm": 0.15, "1000 T nm": 6.4}, "LAK": {"100 T nm": 0.11, "1000 T nm": 5.0}, "HSE06": {"100 T nm": 0.17, "1000 T nm": 6.2}}, "in_r²SCAN_at_100_T_nm": {"field along x": {"current along x": 0.15, "current along y": 0.48, "current along z": 0.39}, "field along y": {"current along x": 0.42, "current along y": 0.15, "current along z": 0.3}, "field along z": {"current along x": 0.2, "current along y": 0.2, "current along z": 0.067}}}, "Fermi_surface": {"r²SCAN": {"rho_lambda_1e-16_ohm_m2": {"xx": 57.7, "xz": 14.6, "yy": 58.9, "zx": 14.6, "zz": 26.1, "mean": 36.6}, "mean_speed_1e5_m_s": 3.59, "ballistic_conductance_1e15_S_m2": {"(001)": 0.279, "(100)": 0.147, "(010)": 0.146, "(110)": 0.153, "(101)": 0.224, "(011)": 0.182, "(111)": 0.182}}, "PBEsol": {"rho_lambda_1e-16_ohm_m2": {"xx": 52.0, "xz": 13.2, "yy": 61.3, "zx": 13.2, "zz": 23.9, "mean": 34.4}, "mean_speed_1e5_m_s": 3.41, "ballistic_conductance_1e15_S_m2": {"(001)": 0.3, "(100)": 0.162, "(010)": 0.145, "(110)": 0.156, "(101)": 0.239, "(011)": 0.188, "(111)": 0.19}}, "LAK": {"rho_lambda_1e-16_ohm_m2": {"xx": 62.7, "xz": 16.0, "yy": 56.9, "zx": 16.0, "zz": 27.7, "mean": 38.1}, "mean_speed_1e5_m_s": 3.61, "ballistic_conductance_1e15_S_m2": {"(001)": 0.266, "(100)": 0.137, "(010)": 0.148, "(110)": 0.152, "(101)": 0.213, "(011)": 0.179, "(111)": 0.177}}, "HSE06": {"rho_lambda_1e-16_ohm_m2": {"xx": 99.5, "xz": 24.7, "yy": 74.5, "zx": 24.7, "zz": 40.5, "mean": 55.2}, "mean_speed_1e5_m_s": 4.2, "ballistic_conductance_1e15_S_m2": {"(001)": 0.185, "(100)": 0.0915, "(010)": 0.112, "(110)": 0.11, "(101)": 0.148, "(011)": 0.129, "(111)": 0.125}}}, "at_0_K": {"Hall_coefficient_1e-10_m3_C": {"r²SCAN": {"equal_mean_free_paths": {"xx": 5.43, "xz": 8.3, "yy": -3.87, "zx": 14.0, "zz": -2.12, "mean": -0.184}, "equal_relaxation_times": {"xx": -2.25, "xz": 5.69, "yy": -11.2, "zx": 12.9, "zz": -5.05, "mean": -6.18}}, "HSE06": {"equal_mean_free_paths": {"xx": 9.01, "xz": 16.1, "yy": -3.05, "zx": 33.2, "zz": -1.91, "mean": 1.35}, "equal_relaxation_times": {"xx": -21.2, "xz": 10.9, "yy": -25.9, "zx": 25.0, "zz": -28.4, "mean": -25.2}}}, "largest_change_of_a_component_with_finer_meshes_and_sheets_in_r²SCAN": {"equal_mean_free_paths": {"1e-10_m3_C": 0.078, "percent_of_the_largest_component": 0.6}, "equal_relaxation_times": {"1e-10_m3_C": 0.086, "percent_of_the_largest_component": 0.7}}}, "copper_calculated_likewise": {"Hall_coefficient_at_295_K_1e-10_m3_C": {"with_the_phonons'_scattering": {"r²SCAN": -0.399, "PBEsol": -0.389, "RPBE": -0.477}, "equal_mean_free_paths": {"r²SCAN": -0.357, "PBEsol": -0.358, "LAK": -0.35, "HSE06": -0.375}, "equal_relaxation_times": {"r²SCAN": -0.452, "PBEsol": -0.453, "LAK": -0.444, "HSE06": -0.472}}, "transverse_magnetoresistance_at_100_T_nm_percent": {"r²SCAN": 0.027, "PBEsol": 0.027, "LAK": 0.027, "HSE06": 0.028}}, "structure_in_r²SCAN": {"conventional_cell": {"lengths_A": [8.1298, 3.0086, 7.054], "angles_deg": [90.0, 119.44, 90.0]}, "primitive_vectors_A": [[4.0649, -1.5043, 0.0], [4.0649, 1.5043, 0.0], [-3.4668, 0.0, 6.1433]], "fractional_sites": [["Cr", 0.1578, 0.1578, 0.2047], ["Cr", 0.8422, 0.8422, 0.7953], ["P", 0.1448, 0.1448, 0.5289], ["P", 0.8552, 0.8552, 0.4711], ["P", 0.3986, 0.3986, 0.0963], ["P", 0.6014, 0.6014, 0.9037]]}, "notes_on_the_results": {"doubts": ["In HSE06 the program warned of a possible lower state, with a gap or unpaired spins, though true metals can get that warning too. None was searched for.", "For a field along at least one axis, the Hall coefficient's sign depends on the scattering.", "In r²SCAN its bands' parts of the mean Hall coefficient for equal paths nearly cancel, so unequal scattering could change even its sign.", "In r²SCAN its ρλ differs 3.1-fold between directions, so a polycrystal's Hall coefficient can lie far from this mean."]}, "run_times": ["r²SCAN relaxation of the crystal, with a search for lower electronic states, in our DFT code (6 atoms): 129 s on 32 vCPUs (AMD EPYC).", "r²SCAN Fermi sheets at 295 K, with their orbits in a magnetic field, in our DFT code (6 atoms): 24 s on 16 vCPUs (AMD EPYC).", "r²SCAN Fermi sheets at 0 K, with their orbits in a magnetic field, in our DFT code, 2 runs (6 atoms): 21 to 95 s each on 16 vCPUs (AMD EPYC, AMD EPYC 9755).", "PBEsol Fermi sheets at 295 K, with their orbits in a magnetic field, in our DFT code (6 atoms): 19 s on 16 vCPUs (AMD EPYC).", "LAK Fermi sheets at 295 K, with their orbits in a magnetic field, in our DFT code (6 atoms): 40 s on 16 vCPUs (Intel Xeon).", "HSE06 Fermi sheets at 295 K, with their orbits in a magnetic field, in our DFT code (6 atoms): 88 s on 16 vCPUs (Intel Xeon).", "HSE06 Fermi sheets at 0 K, with their orbits in a magnetic field, in our DFT code (6 atoms): 67 s on 16 vCPUs (AMD EPYC).", "r²SCAN phonons and their Hall coefficient, in our DFT code (6 atoms): 1,959 s on 32 vCPUs (AMD EPYC)."]}